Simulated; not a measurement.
{"formula": "Pd2Pt", "space_group": "I4/mmm", "property": "Bader charges", "method": {"name": "r²SCAN, with Bader's analysis of the density", "program": "our DFT code", "known_error": "In our tests on over 100 crystals, our DFT code's and VASP's mean charges of an element differed by 0.01 e in the median, and by about 0.3 e at most, in perchlorates, where our DFT code's match a calculation with all the electrons."}, "notes": ["A Bader charge is not an oxidation state: in a salt it's usually smaller, and in an alloy it also counts how the atoms share the space.", "Our own script averages the atoms' charges, and gives any maximum of the density on a bond between two like atoms of a non-metal or metalloid to those atoms.", "Electrons between the atoms, as in an electride, count as an atom's unless the density has a maximum there.", "The values leave out spin–orbit coupling.", "The remaining notes are on the crystal's structure and ground state.", "The magnetic orders were compared without spin–orbit coupling, which is strong on Pt, and can change which is lowest."], "caution": "The crystal's structure or ground state is in some doubt; see the notes after the results.", "structure": {"cell": {"a": 2.763, "c": 11.838}, "sites": [["Pd", "4e", 0, 0, 0.3333], ["Pt", "2a", 0, 0, 0]], "relaxed_in": "r²SCAN", "starting_structure": "a calculated one from the Alexandria database"}, "values": {"mean_charges_e": {"Pd": 0.07, "Pt": -0.13}, "mean_basin_volumes_Å3": {"Pd": 14.5, "Pt": 16.3}}, "ground_state": {"method": "r²SCAN", "program": "our DFT code", "energy_above_hull_meV_per_atom": 12, "magnetic_order": "ferromagnetic"}, "notes_on_the_results": {"notes": ["The remaining notes are on the crystal's structure and ground state.", "DFT often gives a metal weak moments that the real one lacks, so this one's may not be real.", "Spin–orbit coupling takes the ground state's largest spin moment from 0.43 to 0.27 μB."]}, "run_times": {"this_property": ["Our DFT code, r²SCAN single point with Bader charges (3 atoms, 4,608 k-points, spin-polarised): 40 s on 4 vCPUs (AMD EPYC)."]}}